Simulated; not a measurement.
{"title": "Co-reactant's ligand exchange, on β-Si₃N₄(0001) with 6.0 NH₂ and 6.0 NH per nm²: first ZrCp(NMe₂)₃ binds at N–H and loses NMe₂ as HNMe₂; then NH₃ replaces the grafted group's NMe₂ with NH₂, releasing HNMe₂; and in this step NH₃ replaces the grafted group's NMe₂ with NH₂, releasing HNMe₂", "sort": "co-reactant's ligand exchange", "process": "Steps of this sort occur in a co-reactant's half-cycle of atomic layer deposition. These molecules and this surface are one of many combinations that were calculated for comparison, and need not be a working process.", "equation": "N–Zr(C₅H₅)(NH₂)(NMe₂)* + NH₃ → N–Zr(C₅H₅)(NH₂)₂* + HNMe₂", "notation": "A star marks what is bound to the surface. The atoms before a grafted atom count the surface's hydrogens that its ligands have taken, and it may be bonded to more. Cp is cyclopentadienyl and NMe₂ is dimethylamido.", "surface": "β-Si₃N₄(0001) with 6.0 NH₂ and 6.0 NH per nm², carrying the product of N–H* + ZrCp(NMe₂)₃ → N–Zr(C₅H₅)(NMe₂)₂* + HNMe₂, and then of N–Zr(C₅H₅)(NMe₂)₂* + NH₃ → N–Zr(C₅H₅)(NH₂)(NMe₂)* + HNMe₂. Its Zr atom is bonded to one NH of the face's own", "molecules": ["ZrCp(NMe₂)₃, (cyclopentadienyl)tris(dimethylamido)zirconium", "NH₃, ammonia", "HNMe₂, dimethylamine"], "series": [{"series": "on β-Si₃N₄(0001) with 6.0 NH₂ and 6.0 NH per nm²: first a precursor of Zr binds at N–H and loses NMe₂ as HNMe₂; then NH₃ replaces the grafted group's NMe₂ with NH₂, releasing HNMe₂; and in this step NH₃ replaces the grafted group's NMe₂ with NH₂, releasing HNMe₂", "what_changes": "the rest of the precursor", "here": "ZrCp(NMe₂)₃"}, {"series": "on β-Si₃N₄(0001) with 6.0 NH₂ and 6.0 NH per nm²: NH₃ replaces one NMe₂ of grafted ZrCp(NMe₂)₃ after another", "what_changes": "the number of ligands already replaced", "here": 1}], "method": {"slab": "The slab was cut from the bulk crystal, with five atomic planes. Its lowest layers are held at the bulk's places, and their cut bonds are capped with H. Its top was annealed with the learned potential PET-MAD-S 1.6, and r²SCAN+rVV10 then chose among several forms. The cell has r²SCAN+rVV10's own lattice constants. The crystal's own narrow channels run straight through the slab, to its held back. For this record DFT relaxed all but the 60 held atoms of the slab's 181 (ZrSi₄₅C₇H₅₇N₇₁), in a periodic cell of 13.16 by 13.16 Å at 120° (1.50 nm²) that is 27.5 Å high. Any DFT that went into making the slab beforehand, as for its lattice constants, was done in our DFT code, another plane-wave PAW code.", "dft": "Plane-wave PAW DFT in VASP 6.6.1, with a cutoff of 500 eV, the Γ point alone, Gaussian smearing of 0.01 eV and a dipole correction. Each gas is one molecule in a box, at the same cutoff. The PAW datasets are VASP's C_GW_new, H_GW, N_GW_new, Si and Zr_sv_GW, whose projectors are applied in real space on slabs. Structures were converged on r²SCAN+rVV10's own forces, to 0.03 eV/Å unless a doubt says otherwise, by our optimiser, in which a learned potential only chooses the next point. Each energy is then a single point from a fresh start, with its total moment held at a whole number. Where a closed shell on a slab had orbitals that polarise easily, or a narrow gap, a start with opposed moments was tried too, and a triplet if that won, if the gap was narrow or, in r²SCAN+rVV10, if one atom had filled and empty levels close together. A molecule with a small gap was tried at other total moments. Other methods began from r²SCAN+rVV10's moments, and on a slab kept an open shell's total. The lowest state is given, and that search can miss a lower one. The values in HSE06-D3(BJ), rev-vdW-DF2 and RPBE are such single points on r²SCAN+rVV10's structures, and not those methods' own minima or saddles. RPBE has no dispersion term, so can put a state that dispersion binds, as it does a large adsorbed molecule, far too high. Short launches in RPBE start each run, seed its spins, and print the charges of r²SCAN+rVV10's orbitals, which they then hold still. Their energies and forces, of which VASP can warn, aren't used.", "search": "Paths were searched with the potential PET-MAD (PET-MAD-S 1.6, learned from r²SCAN without spin), with D3(BJ) added. From 4 choices of reacting atoms it relaxed 241 poses with the bonds half made, tried to climb from 33 of them to saddles, and drove the bonds from 20 other starts, and found 42 paths, repeats included. The choices were of these sorts: at the grafted Zr, with the molecule's hydrogen going straight to the NMe₂; at the grafted Zr, with the molecule's proton passed on by an NH₂ bonded to one Si; at the grafted Zr, with the molecule's proton passed on by an NH bonded to two Si; at the grafted Zr, with the molecule's proton passed on by an NH bonded to one Si and one Zr. A second learned potential made 154 further searches for saddles and relaxed 200 poses of the adsorbed gas. 8 of the lowest paths were then tried in DFT. The record gives one that runs downhill from the gas if there is one, and otherwise the lowest, preferring those without side reactions. Each saddle has a negative curvature in DFT, and was followed down on both sides. A lower path, or another reaction altogether, may exist. Any barrier between the gas and the path's start wasn't searched for in DFT.", "clusters": "A value “on a cluster” is the slab's in HSE06-D3(BJ), plus the named method's less HSE06-D3(BJ)'s on C7H18N4Zr, which is cut from each structure around the reacting atoms, with H on its 1 cut bonds. A gas is its own cluster. Those runs are PySCF's, all-electron and scalar-relativistic (X2C), with density fitting and no counterpoise correction. The functionals are in x2c-TZVPPall with added diffuse functions, and the VV10 and rVV10 terms are evaluated on densities that were converged without them. Whatever the cluster leaves out, such as most of a molecule's binding by dispersion, stays the hybrid's. As a test of the cut, the change from r²SCAN+rVV10 to HSE06-D3(BJ) in the barrier differs by 0.02 eV between cluster and slab, or 2% of that value. In six other cases, ωB97M-V's values on a cluster lay a mean 0.07 eV (6%) from its values on the whole slab in our DFT code, mostly binding more, and 0.19 eV (25%) for one adsorption.", "zero_point_terms": "They are harmonic, from the vibrations of 14 atoms at and around the reacting bonds, with all the others held. Each is for r²SCAN+rVV10's own states, and needn't suit a method whose value is between others. DFT's are from central differences of 0.03 Å, which soften the turning of an X–H, so that a free H₂'s or HF's reads up to about 200i cm⁻¹. "}, "known_errors": ["This sort of step missed our check against measurements. Against 4 measured apparent activation energies, of silanes with silica's OH and of water with Al–CH₃, with zero-point terms added, r²SCAN+rVV10 was off by 0.27 eV on average (31% of their mean size), and too low in 2. On the same structures the error was 0.26 eV (30%) in HSE06-D3(BJ), 0.28 eV (33%) in rev-vdW-DF2, 0.48 eV (56%) in RPBE. Of 5 differences over 0.3 eV between those cases, r²SCAN+rVV10 had the right sign in 3, and was off by 0.45 eV (55%) on average. One reference was measured in supercritical CO₂, and one is our slope through two measured rates. No barrier of a metal precursor, or on a nitride, was checked. As a rough test of energies, one molecule's ligand exchanges in r²SCAN+rVV10 released this share of a whole cycle's measured heat, which includes the film's condensation: 72% for Al₂O₃. These checks, and any counts of repeated searches, are from calculations in our DFT code, another code. On our DFT code's structures for 81 cases, VASP's barriers and energies differed from that code's by a mean 0.016 eV in r²SCAN+rVV10 (1.4% of their mean size), by 0.009 eV or less in HSE06-D3(BJ) and RPBE (under 1%), and by 0.031 eV in rev-vdW-DF2 (3%). In the 38 quickest of 64 cases that were repeated whole, r²SCAN+rVV10's values differed by a median 0.013 eV (1%). But three of those searches ended with another path or site, and had values up to fourfold, or 1.5 eV, apart.", "In 97 random steps of this kind, searched with one potential, a second search with twice the tries found a path more than 0.1 eV lower, or one with no barrier, in 16, where barriers averaged 0.9 eV. Three slower ones hadn't ended, and neither search can find a mechanism that wasn't among its routes.", "In our DFT code, a finer k-mesh moved barriers and reaction energies by under 0.01 eV on average (under 1%), and by 0.17 eV at most.", "Energies are electronic ones, extrapolated to no smearing, with no zero-point, thermal or entropy terms and no spin–orbit coupling. They hold for this slab and coverage, and the slab's size wasn't varied for this case."], "reacting_bonds": {"site_and_mechanism": "at the grafted Zr, with the molecule's hydrogen going straight to the NMe₂", "bonds_to_form": ["H183–N170", "Zr158–N182"], "bonds_to_break": ["N182–H183"], "bonds_free_to_break_or_stay": ["Zr158–N170"]}, "outcome": "One saddle was found on the path.", "values": [{"quantity": "barrier", "definition": "The energy of the saddle less that of the adsorbed complex. The path itself starts 0.23 eV above the latter, and no barrier between those two was calculated.", "eV": {"r²SCAN+rVV10": 0.91, "HSE06-D3(BJ)": 1.03, "rev-vdW-DF2": 0.95, "RPBE": 1.33, "ωB97M-V on a cluster": 1.03}, "agreement": "The slab's 3 methods with dispersion span 0.12 eV, or 13% of r²SCAN+rVV10's value.", "zero_point_term_to_add_eV": {"r²SCAN+rVV10": -0.1}}, {"quantity": "saddle's energy from the gas", "definition": "The energy of the saddle less that of the reactants apart. It's negative where the saddle lies below the gas's level.", "eV": {"r²SCAN+rVV10": 0.5, "HSE06-D3(BJ)": 0.63, "rev-vdW-DF2": 0.58, "RPBE": 1.34, "ωB97M-V on a cluster": 0.64}, "agreement": "The slab's 3 methods with dispersion agree on the sign, and span 0.13 eV, or 26% of r²SCAN+rVV10's value. RPBE, without dispersion, has the same sign as r²SCAN+rVV10.", "zero_point_term_to_add_eV": {"r²SCAN+rVV10": -0.03}}, {"quantity": "reverse barrier", "definition": "The energy of the saddle less that of the path's end.", "eV": {"r²SCAN+rVV10": 0.43, "HSE06-D3(BJ)": 0.41, "rev-vdW-DF2": 0.4, "RPBE": 0.29, "ωB97M-V on a cluster": 0.55}, "agreement": "The slab's 3 methods with dispersion span 0.03 eV, or 7% of r²SCAN+rVV10's value.", "zero_point_term_to_add_eV": {"r²SCAN+rVV10": -0.17}}, {"quantity": "adsorption energy", "definition": "The energy of the adsorbed complex less that of the reactants apart. It's negative where the gas binds, before it reacts. Only places near the reacting sites were searched.", "eV": {"r²SCAN+rVV10": -0.41, "HSE06-D3(BJ)": -0.4, "rev-vdW-DF2": -0.37, "RPBE": 0.01, "ωB97M-V on a cluster": -0.4}, "agreement": "The slab's 3 methods with dispersion agree on the sign, and span 0.04 eV, or 10% of r²SCAN+rVV10's value.", "zero_point_term_to_add_eV": {"r²SCAN+rVV10": 0.08}}, {"quantity": "reaction energy", "definition": "The energy of the products apart less that of the reactants apart. It's negative where the step releases energy. The surface after was relaxed from this path's end, and may not be in its lowest form.", "eV": {"r²SCAN+rVV10": 0.34, "HSE06-D3(BJ)": 0.32, "rev-vdW-DF2": 0.34, "RPBE": 0.05, "ωB97M-V on a cluster": 0.28}, "agreement": "The slab's 3 methods with dispersion agree on the sign, and span 0.02 eV, or 6% of r²SCAN+rVV10's value. RPBE, without dispersion, has the same sign as r²SCAN+rVV10.", "zero_point_term_to_add_eV": {"r²SCAN+rVV10": 0.03}}, {"quantity": "reaction energy to the lowest product found", "definition": "The same equation's energy, to the lowest product of a separate search over sites and conformers, which a learned potential proposed and DFT relaxed. No path to that product was calculated. This case's series take this value. Its route or site, before it relaxed: at the grafted Zr, with the molecule's hydrogen going straight to the NMe₂. In it Zr158 is bonded to N178, N150, N182, C160, C159, C161, C163 and C162; N182 is bonded to H185, H184 and Zr158.", "eV": {"r²SCAN+rVV10": 0.19, "HSE06-D3(BJ)": 0.18, "rev-vdW-DF2": 0.2, "RPBE": -0.15}, "agreement": "The slab's 3 methods with dispersion agree on the sign, and span 0.02 eV, or 11% of r²SCAN+rVV10's value. RPBE, without dispersion, has the opposite sign to r²SCAN+rVV10."}, {"quantity": "reaction energy before anything leaves", "definition": "The energy of the path's end less that of the reactants apart.", "eV": {"r²SCAN+rVV10": 0.07, "HSE06-D3(BJ)": 0.21, "rev-vdW-DF2": 0.18, "RPBE": 1.04, "ωB97M-V on a cluster": 0.09}, "agreement": "The slab's 3 methods with dispersion agree on the sign, and span 0.14 eV. RPBE, without dispersion, has the same sign as r²SCAN+rVV10.", "zero_point_term_to_add_eV": {"r²SCAN+rVV10": 0.14}}, {"quantity": "desorption energy of what leaves", "definition": "The energy of the products apart less that of the path's end. It includes the surface's relaxation afterwards, and no barrier to it was searched for.", "eV": {"r²SCAN+rVV10": 0.27, "HSE06-D3(BJ)": 0.1, "rev-vdW-DF2": 0.16, "RPBE": -0.99, "ωB97M-V on a cluster": 0.19}, "agreement": "The slab's 3 methods with dispersion agree on the sign, and span 0.17 eV, or 63% of r²SCAN+rVV10's value. RPBE, without dispersion, has the opposite sign to r²SCAN+rVV10.", "zero_point_term_to_add_eV": {"r²SCAN+rVV10": -0.11}}], "rate_constants": {"about": "log₁₀ of rates in s⁻¹ over one saddle at one site, by harmonic transition-state theory. Each takes its method's energies, and r²SCAN+rVV10's quantum vibrations of the atoms that the zero-point terms cover, with those under 50 cm⁻¹ raised to that. The spread is that of the methods with dispersion. It isn't the whole error, since tunnelling, other paths, anharmonic motion and the other atoms' entropy are left out. None is given where a barrier is too low for the theory, or from a molecule that the method binds by under 3kT. They haven't been checked against measurements, and aren't rates of growth or etching.", "tables": [{"of": "From the gas over the saddle. It's for a free site and an ideal gas at 1 Torr, and holds while adsorbed molecules mostly desorb again. None is given where they would mostly fill the site.", "rates": [{"celsius": 100, "log10_per_second": {"r²SCAN+rVV10": -3.7, "HSE06-D3(BJ)": -5.4, "rev-vdW-DF2": -4.8, "RPBE": -15.0, "ωB97M-V on a cluster": -5.5}, "spread_in_decades": 1.8}, {"celsius": 200, "log10_per_second": {"r²SCAN+rVV10": -2.4, "HSE06-D3(BJ)": -3.7, "rev-vdW-DF2": -3.2, "RPBE": -11.3, "ωB97M-V on a cluster": -3.8}, "spread_in_decades": 1.4}, {"celsius": 300, "log10_per_second": {"r²SCAN+rVV10": -1.5, "HSE06-D3(BJ)": -2.5, "rev-vdW-DF2": -2.1, "RPBE": -8.8, "ωB97M-V on a cluster": -2.6}, "spread_in_decades": 1.1}, {"celsius": 400, "log10_per_second": {"r²SCAN+rVV10": -0.8, "HSE06-D3(BJ)": -1.7, "rev-vdW-DF2": -1.4, "RPBE": -7.1, "ωB97M-V on a cluster": -1.8}, "spread_in_decades": 1.0}]}, {"of": "From the adsorbed complex over the saddle. The molecule can desorb instead, so this doesn't rank gases by how readily they react.", "rates": [{"celsius": 100, "log10_per_second": {"r²SCAN+rVV10": 1.6, "HSE06-D3(BJ)": -0.1, "rev-vdW-DF2": 1.1, "RPBE": null, "ωB97M-V on a cluster": -0.1}, "spread_in_decades": 1.7}, {"celsius": 200, "log10_per_second": {"r²SCAN+rVV10": 3.9, "HSE06-D3(BJ)": 2.6, "rev-vdW-DF2": 3.5, "RPBE": null, "ωB97M-V on a cluster": 2.6}, "spread_in_decades": 1.3}, {"celsius": 300, "log10_per_second": {"r²SCAN+rVV10": 5.4, "HSE06-D3(BJ)": 4.3, "rev-vdW-DF2": 5.0, "RPBE": null, "ωB97M-V on a cluster": 4.3}, "spread_in_decades": 1.1}, {"celsius": 400, "log10_per_second": {"r²SCAN+rVV10": 6.5, "HSE06-D3(BJ)": 5.5, "rev-vdW-DF2": 6.2, "RPBE": null, "ωB97M-V on a cluster": 5.5}, "spread_in_decades": 1.0}]}, {"of": "Backwards from the path's end over the saddle. The molecule can desorb instead, so this doesn't rank gases by how readily they react.", "rates": [{"celsius": 100, "log10_per_second": {"r²SCAN+rVV10": 9.4, "HSE06-D3(BJ)": null, "rev-vdW-DF2": null, "RPBE": null, "ωB97M-V on a cluster": null}}, {"celsius": 200, "log10_per_second": {"r²SCAN+rVV10": 10.3, "HSE06-D3(BJ)": null, "rev-vdW-DF2": null, "RPBE": null, "ωB97M-V on a cluster": null}}, {"celsius": 300, "log10_per_second": {"r²SCAN+rVV10": 10.9, "HSE06-D3(BJ)": null, "rev-vdW-DF2": null, "RPBE": null, "ωB97M-V on a cluster": null}}]}]}, "notes": ["HSE06-D3(BJ)'s exact exchange is on VASP's coarser grid (PRECFOCK = Fast). "], "states": {"about": "All of these are r²SCAN+rVV10's, unless a key names another method. An atom's number is its place in the cell, and a bonded neighbour is any atom within about 1.3 times the sum of the covalent radii, which at a saddle can be a mere contact. Energies count from the surface before the step, with any arriving gas far away. An imaginary wavenumber is from DFT's curvature along a direction that the optimiser's model gave, so its size is roughly a lower limit. Stiff vibrations are the harmonic ones above 1300 cm⁻¹, of the atoms around the reacting bonds alone. A slab's gap and edges are those of the whole thin slab at its k-points, surface states and underside included, so they aren't the material's own. Where a molecule has no bound empty level, its LUMO is a state of its box. The dipole is the whole cell's, and is positive where its positive end is on top. Bader's charges are from VASP's smooth valence density, in basins that critic2 found, and in tests lay up to 0.23 e from those of our DFT code (about 6% of Si's, and 10% of H's). Bader's charges are left out where their basins were doubtful, and on a slab with covalent bonds between like atoms, where their signs can mislead. Hirshfeld's are on another scale, and are usually several times smaller. ", "in_order": [{"state": "the surface before the step", "is": "a minimum", "lengths_Å": {"Zr158–N170": 2.09}, "bonded_neighbours_Å": {"Zr158": "N178 2.04, N150 2.07, N170 2.09, C159 2.53, C160 2.53, C161 2.55, C163 2.56, C162 2.58", "N170": "C169 1.45, C171 1.45, Zr158 2.09"}, "hirshfeld_charges_e": {"N170": -0.26}, "gap_eV": {"r²SCAN+rVV10": 3.68, "HSE06-D3(BJ)": 4.19}, "band_edges_from_the_vacuum_eV": {"r²SCAN+rVV10": {"highest_filled": -4.47, "lowest_empty": -0.78}, "HSE06-D3(BJ)": {"highest_filled": -5.04, "lowest_empty": -0.85}}, "dipole_e_Å": 0.57}, {"state": "the arriving gas", "is": "a molecule of NH₃", "lengths_Å": {"N182–H183": 1.01}, "stiff_vibrations_per_cm": [1663, 1665, 3449, 3570, 3574], "bonded_neighbours_Å": {"N182": "H184 1.01, H183 1.01, H185 1.01", "H183": "N182 1.01"}, "bader_charges_e": {"N182": -1.23, "H183": 0.41}, "hirshfeld_charges_e": {"N182": -0.3, "H183": 0.1}, "homo_lumo_gap_eV": {"r²SCAN+rVV10": 6.21, "HSE06-D3(BJ)": 6.75}}, {"state": "the adsorbed complex", "is": "a minimum off the path, the lowest that was found with the gas whole, which may lie at another site", "energy_eV": -0.41, "lengths_Å": {"N182–H183": 1.01, "H185–N151": 2.1, "N182–H135": 2.11}, "bonded_neighbours_Å": {"H135": "N132 1.02", "N151": "H156 1.02, H153 1.02, Si92 1.74", "N182": "H183 1.01, H184 1.02, H185 1.02", "H183": "N182 1.01", "H185": "N182 1.02"}, "hirshfeld_charges_e": {"H135": 0.08, "N151": -0.28, "N182": -0.26, "H183": 0.1, "H185": 0.07}, "gap_eV": {"r²SCAN+rVV10": 3.67, "HSE06-D3(BJ)": 4.16}, "dipole_e_Å": 0.56}, {"state": "the path's start", "is": "a minimum", "energy_eV": -0.18, "lengths_Å": {"H183–N170": 2.97, "Zr158–N182": 2.52, "N182–H183": 1.01, "Zr158–N170": 2.1}}, {"state": "the saddle", "is": "a saddle", "energy_eV": 0.5, "lengths_Å": {"H183–N170": 1.27, "Zr158–N182": 2.37, "N182–H183": 1.33, "Zr158–N170": 2.28}, "angles_deg": {"N182–H183–N170": 144, "Zr158–N170–H183": 76, "H183–N182–Zr158": 71, "N170–Zr158–N182": 64}, "imaginary_wavenumber_per_cm": 1190, "bonded_neighbours_Å": {"Zr158": "N178 2.05, N150 2.12, N170 2.28, N182 2.37, H183 2.32, C162 2.54, C163 2.56, C161 2.58, C159 2.60, C160 2.60", "N170": "H183 1.27, C171 1.45, C169 1.47, Zr158 2.28", "N182": "H184 1.01, H185 1.01, H183 1.33, Zr158 2.37", "H183": "N170 1.27, N182 1.33, Zr158 2.32"}, "hirshfeld_charges_e": {"N170": -0.19, "N182": -0.34, "H183": 0.05}, "gap_eV": {"r²SCAN+rVV10": 3.07, "HSE06-D3(BJ)": 4.04}, "dipole_e_Å": 0.7}, {"state": "the path's end", "is": "a minimum", "energy_eV": 0.07, "lengths_Å": {"H183–N170": 1.02, "Zr158–N182": 2.14, "N182–H183": 2.48, "Zr158–N170": 2.37}, "bonded_neighbours_Å": {"Zr158": "N178 2.06, N182 2.14, N150 2.20, N170 2.37, C162 2.53, C163 2.55, C161 2.59, C159 2.61, C160 2.63", "N170": "H183 1.02, C171 1.46, C169 1.48, Zr158 2.37", "N182": "H184 1.01, H185 1.01, Zr158 2.14", "H183": "N170 1.02"}, "hirshfeld_charges_e": {"N170": -0.12, "N182": -0.41, "H183": 0.11}, "gap_eV": {"r²SCAN+rVV10": 3.27, "HSE06-D3(BJ)": 3.95}, "dipole_e_Å": 0.85}, {"state": "the surface after the step", "is": "a minimum", "lengths_Å": {"Zr158–N182": 2.07}, "stiff_vibrations_per_cm": [1529, 3490, 3593], "bonded_neighbours_Å": {"Zr158": "N150 2.05, N178 2.05, N182 2.07, C162 2.53, C161 2.54, C163 2.56, C160 2.57, C159 2.59", "N182": "H184 1.01, H185 1.01, Zr158 2.07"}, "hirshfeld_charges_e": {"N182": -0.42}, "gap_eV": {"r²SCAN+rVV10": 3.31, "HSE06-D3(BJ)": 4.18}, "band_edges_from_the_vacuum_eV": {"r²SCAN+rVV10": {"highest_filled": -4.44, "lowest_empty": -1.12}, "HSE06-D3(BJ)": {"highest_filled": -5.01, "lowest_empty": -0.83}}, "dipole_e_Å": 0.59}, {"state": "the leaving gas", "is": "a molecule of C₂H₇N", "lengths_Å": {"H183–N170": 1.01}, "bonded_neighbours_Å": {"N170": "H183 1.01, C169 1.45, C171 1.45", "H183": "N170 1.01"}, "bader_charges_e": {"N170": -1.14, "H183": 0.39}, "hirshfeld_charges_e": {"N170": -0.17, "H183": 0.1}, "homo_lumo_gap_eV": {"r²SCAN+rVV10": 5.13, "HSE06-D3(BJ)": 5.61}}]}, "structures": {"about": "Positions in Å of the reacting groups and the atoms that hold them, with the vacuum along +z. The slab is periodic in its plane, so two bonded atoms may be printed a cell apart. The minima and saddles are r²SCAN+rVV10's.", "the path's start": "Zr158 0.38 5.10 16.60; C169 2.33 7.36 17.41; N170 0.95 7.07 17.09; C171 0.12 8.22 17.35; H172 2.70 8.25 16.89; H173 2.49 7.55 18.49; H174 2.99 6.53 17.11; H175 0.44 9.10 16.75; H176 0.16 8.53 18.41; H177 -0.92 8.02 17.09; N182 1.55 4.77 18.81; H183 1.16 5.38 19.53; H184 1.53 3.82 19.17; H185 2.52 5.03 18.67", "the saddle": "Zr158 0.35 4.81 16.65; C169 2.49 7.08 16.99; N170 1.08 6.86 17.33; C171 0.28 8.06 17.25; H172 2.70 7.05 15.92; H173 2.83 8.05 17.38; H174 3.09 6.29 17.46; H175 0.12 8.39 16.21; H176 0.75 8.89 17.79; H177 -0.71 7.89 17.69; N182 1.32 4.88 18.81; H183 1.17 6.13 18.37; H184 0.83 4.65 19.66; H185 2.30 4.63 18.95", "the path's end": "Zr158 0.30 4.66 16.75; C169 2.28 7.08 17.04; N170 0.84 6.91 17.28; C171 0.03 8.00 16.73; H172 2.52 6.88 15.99; H173 2.60 8.11 17.28; H174 2.82 6.37 17.66; H175 0.02 7.92 15.65; H176 0.42 8.98 17.02; H177 -1.00 7.90 17.10; N182 1.22 4.45 18.67; H183 0.71 6.84 18.29; H184 0.79 4.38 19.58; H185 2.22 4.30 18.80"}, "run_times": ["search for the lowest product with the learned potential PET-MAD and D3(BJ), 3 runs (185 to 197 atoms): 1,005 to 1,199 s each on 16 vCPUs (AMD EPYC, Intel Xeon).", "first guesses at the step's saddles with the learned potential PET-MAD and D3(BJ), 3 runs (185 to 197 atoms): 811 to 1,323 s each on 16 vCPUs (AMD EPYC, Intel Xeon).", "relaxations with a learned potential, and not DFT, 4 runs (175 to 187 atoms): 28 to 66 s each on one shared H100.", "checks of the proposed structures with the learned potential PET-MAD and D3(BJ), 4 runs (185 to 197 atoms): 100 to 704 s each on 8 vCPUs (AMD EPYC, Intel Xeon).", "search for the step's paths with the learned potential PET-MAD and D3(BJ) (185 atoms): 10,902 s on 16 vCPUs (AMD EPYC).", "searches for saddles and their ends with a learned potential, and not DFT, 3 runs (185 atoms): 25 to 410 s each on one shared H100.", "single points of a molecule or a capped cluster in HSE06-D3(BJ), ωB97M-V, r²SCAN+rVV10, in a triple-zeta basis, in PySCF, 4 runs (26 to 30 atoms): 182 to 286 s each on 16 vCPUs (AMD EPYC, Intel Xeon).", "single points of a molecule or a capped cluster in HSE06-D3(BJ), ωB97M-V, r²SCAN+rVV10, in a triple-zeta basis, in PySCF, 3 runs (4 to 20 atoms): 7 to 210 s each on 8 vCPUs (Intel Xeon)."]}